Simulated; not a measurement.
{"formula": "CrMnFeSb", "space_group": "F-43m", "property": "magnetic moments under pressure", "method": {"name": "r²SCAN, from cells of slightly less and more volume with the shape and atoms relaxed, at 0 K", "program": "dft", "known_error": "In our tests of r²SCAN on three strongly magnetic metals, the net moment's fall with pressure was within 12% of the measured one in two of them, but three times too small in YFe₂, and in 29 crystals whose d ln m/d ln V was 1 or more, another meta-GGA found no magnetic order in half, and typically differed by a factor of two in the rest."}, "notes": ["r²SCAN can give V, Cr or Mn moments that are too large, or that the real metal lacks, and may then make it far too soft. In one test, on ten metals in which a third or more of the atoms were of those elements and had at least 1 μB, three bulk moduli were 24 to 43% below the measured ones, and the rest within 18%.", "The values leave out spin–orbit coupling.", "The remaining notes are on the crystal's structure and ground state.", "r²SCAN puts the magnetic metals Cr, Fe and Co too low in energy beside many of their compounds, so one that has been made can seem unstable, most of all where that element is among its competing phases.", "r²SCAN can give a metal moments that are too large, or that the real one lacks, and can choose the wrong order."], "values": {"log_moment_slope_with_log_volume": 0.99, "hydrostatic_bulk_modulus_GPa": 104}, "structure": {"cell": {"a": 6.169}, "sites": [["Cr", "4a", 0, 0, 0], ["Mn", "4c", 0.25, 0.25, 0.25], ["Fe", "4b", 0.5, 0.5, 0.5], ["Sb", "4d", 0.75, 0.75, 0.75]], "relaxed_in": "r²SCAN", "starting_structure": "a calculated one from the Open Quantum Materials Database"}, "ground_state": {"method": "r²SCAN", "program": "dft", "energy_above_hull_meV_per_atom": 185, "magnetic_order": "ferrimagnetic"}, "notes_on_the_results": {"notes": ["With 2% less and more volume (steps of 0.02 in ln V), and the shape and atoms relaxed, in the same magnetic order, the pressure changes by +2.16 and −1.98 GPa, which is a bulk modulus of 104 GPa.", "The integral of the spin density's size, which is 2.27 μB per atom, changes by −2.04% when squeezed and by +1.93% when stretched, so d ln m/d ln V is 0.99. The net moment changes by +0.001 and −0.002 μB per formula unit."]}, "run_times": {"this_property": ["r²SCAN relaxation in a fixed cell, 3 runs (4 atoms, 15×15×15 k-mesh, spin-polarised, 1 step): 13 to 17 s each on 16 vCPUs (Intel Xeon), summing to 47 s."]}}